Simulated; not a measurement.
{"material": "amorphous Ge₄₀Si₈Se₅₂", "family": "selector and phase-change alloys", "design": {"base": "Se", "second": "Si", "second_percent": 8, "third": "Ge", "third_percent": 40, "fourth": null, "fourth_percent": 0}, "nominal_atomic_percent": {"Ge": 40.0, "Se": 52.0, "Si": 8.0}, "method": "A learned potential (a NEP) cooled 6 melts of about 100 atoms (starting temperature 1200 K) at 0.7 K/ps, under 0.3 GPa, and another, PET-MAD, annealed them. r²SCAN+rVV10 then relaxed each glass's atoms and volume at 0 K. The melts were cooled under a load, which was chosen to bring six trial glasses near their measured densities. So fast a quench leaves more disorder than a real glass has, and the composition may really crystallise or unmix. The cells were relaxed in r²SCAN+rVV10 at one k-point, without spin, first by VASP and then more tightly by our DFT code, which moved a cell's atoms by up to 0.36 Å. The density, the neighbours, the spectrum and HSE06's levels are our DFT code's, of the cells as it left them. The moduli, the formation energy and any dielectric constant are VASP's, of the cells as VASP had left them. A cell counts as relaxed if no force is over 0.15 eV/Å. A learned potential proposes how the ions follow a strain or a field, and directions in which it slides are pinned. That can leave one cell's modulus a fifth too high. The moduli are Voigt's averages, an upper bound. Neighbours are counted within 0.4 Å of the sum of their covalent radii but not across four-membered rings, and their means are over the atoms. The mean bond length averages each kind of bond's median. The formation energy is from the elements' crystals and molecules, whose runs had their own cutoff and k-meshes, with no correction. The electrons' responses are plain r²SCAN's. The spectrum is our DFT code's, of independent electrons on a 2×2×2 mesh, with the empty bands raised by HSE06's shift. Tauc's line is fitted where α is 100,000 to 400,000 per cm. The index is at 1550 nm, from that spectrum alone. The index leaves out the defects' absorption, below the Tauc gap or under 0.25 eV in r²SCAN. From that cut up to the foot of the range of Tauc's fit, or to 0.2 eV above the cut if that is higher, ε₂ is capped by a curve of Tauc's form, (1 − cut/E)², which is scaled to meet the spectrum there, so that ε₂ falls to zero with no step. That shape is a choice. The index's standard error holds the cut and the cap still. A nearly gapless cell's index can be a fifth from the others'. In plain r²SCAN the mean gap of the cells is 0.64 eV at Γ, but 0.49 eV on the spectrum's mesh, so a gap at Γ can overstate a cell's band gap.", "check_against_measurements": {"summary": "Against measurements on chalcogenide films and glasses, this method's mean error, and its root-mean-square error in a change, were: density 3% low and 4% (32 cases, and 1 with no value); Young's modulus 14% low and 20% (32 cases); index 7% high and 11% (18 cases); dielectric constant κ 4% high and 24% (8 cases, and 2 with no value); Tauc gap 22% low and 29% (27 cases). Over amorphous materials of all sorts, they were 1% high and 2% for 50 bond lengths, and 1% high and 13% for 53 coordination numbers. Between like materials the Tauc gap did no better than predicting no change. There were too few cases to judge dielectric constant κ. No formation energy or thermal conductivity was compared. The check didn't have the cap on the spectrum, or our DFT code's relaxation, spectra and levels, so the errors with those are untested.", "properties": {"density": {"bar": "met", "least_change_taken_as_resolved": "10%"}, "Young's modulus": {"bar": "missed, with an error in a change of 20%, against a bar of 13% and 44% for predicting no change", "least_change_taken_as_resolved": "22%"}, "refractive index": {"bar": "missed, with an error in a change of 11%, against a bar of 3.5% and 22% for predicting no change", "least_change_taken_as_resolved": "13%"}, "mean bond length": {"bar": "missed, with an error in a change of 2.7% among films, against a bar of 2% and 22% for predicting no change", "least_change_taken_as_resolved": "4%"}, "mean coordination number": {"bar": "missed, with an error in a change of 13% (15% among films), against a bar of 10% and 69% for predicting no change", "least_change_taken_as_resolved": "17%"}}, "failed": {"Tauc gap, between like materials": "an error in a change of 29%, against a bar of 9% and 24% for predicting no change"}}, "density_g_per_cm3": {"mean": 4.514, "standard_error": 0.034, "cells": 6}, "youngs_modulus_gpa": null, "refractive_index": {"mean": 3.162, "standard_error": 0.034, "cells": 6}, "static_dielectric_constant": {"mean": 15.753, "standard_error": 0.757, "cells": 3}, "tauc_gap_ev": {"mean": 0.989, "standard_error": 0.042, "cells": 6}, "mean_coordination": {"mean": 2.937, "standard_error": 0.008, "cells": 6}, "mean_bond_length_angstrom": {"mean": 2.455, "standard_error": 0.005, "cells": 6}, "formation_energy_ev_per_atom": {"mean": -0.17, "standard_error": 0.003, "cells": 6}, "reuss_lower_bound_on_youngs_modulus_gpa": null, "neighbours": {"Ge": {"Ge": {"number": 1.25, "median_distance_angstrom": 2.541}, "Se": {"number": 2.25, "median_distance_angstrom": 2.489}}, "Se": {"Ge": {"number": 1.731, "median_distance_angstrom": 2.489}, "Si": {"number": 0.596, "median_distance_angstrom": 2.286}}, "Si": {"Ge": {"number": 0.083, "median_distance_angstrom": 2.431}, "Se": {"number": 3.875, "median_distance_angstrom": 2.286}, "Si": {"number": 0.042, "median_distance_angstrom": 2.375}}}, "spectrum": {"note": "Near and below the gap it includes the defect states that so fast a quench leaves. There one cell's transition can dominate, and so coarse a mesh can exaggerate it. Points that those lowest transitions dominate are left out.", "photon_energy_ev": [1.0, 1.5, 2.0, 2.5, 3.0, 3.5, 4.0], "epsilon_2": [1.319, 2.539, 4.47, 6.289, 7.731, 9.3, 10.378]}, "each_cells_hse06_gap_between_levels_at_gamma_ev": [1.031, 0.957, 0.488, 1.186, 0.901, 1.045], "hse06_shift_of_the_spectrum_ev": 0.363, "each_cells_refractive_index": [3.182, 3.029, 3.143, 3.124, 3.219, 3.273], "notes_on_the_results": {"why_null": "Values of youngs_modulus_gpa and reuss_lower_bound_on_youngs_modulus_gpa that aren't known to be sound are left out.", "remarks": ["Cell 3 gave no response to a field. As VASP had left it, its gap in r²SCAN is under 0.25 eV, which is too narrow for a finite field.", "HSE06's highest filled and lowest empty levels at Γ may be a defect's.", "HSE06's shift is how much further apart it puts the six levels on each side of the gap, on average, than r²SCAN does.", "Tauc's line is fitted to the cells' mean r²SCAN spectrum of independent electrons, raised by HSE06's shift, where α is 100,000 to 400,000 cm⁻¹.", "The cells that have a spectrum have a mean density of 4.514 g/cm³.", "The index depends on the place and the shape of its cut. With a linear ramp from 0.2 eV below the cut to 0.2 eV above it, in place of the cap, it would be 3.259."]}, "run_times": ["melt and quench on a learned NEP in LAMMPS, and an anneal on PET-MAD-S 1.6, 6 runs (100 atoms): 733 to 1,246 s each on 4 vCPUs (AMD EPYC, Intel Xeon).", "r²SCAN+rVV10 relaxation in our DFT code, 6 runs (100 atoms): 64 to 173 s each on 8 vCPUs (AMD EPYC).", "r²SCAN optical spectrum and HSE06 levels in our DFT code, 6 runs (100 atoms): 104 to 240 s each on 16 vCPUs (AMD EPYC, Intel Xeon)."]}